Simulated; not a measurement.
{"formula": "Ta5Mo4Co", "space_group": "P4/mmm", "property": "plasma frequency and Fermi velocity", "method": {"name": "r²SCAN", "program": "The DFT code and BoltzTraP2 26.3.1", "known_error": "In our tests on 28 metals, its plasma frequencies missed the measured ones by 13% in the median and were mostly too high, most of all in the magnets Fe and FeSn, at 1.7 and 2.6 times the measured."}, "notes": ["BoltzTraP2 interpolated the bands from 308 irreducible k-points. The sums over the Fermi surface are at 300 K, without spin–orbit coupling. The plasma frequency is Drude's, unscreened. All electrons are taken to have one mean free path λ, which isn't calculated. Correlations that make electrons heavier are left out.", "These are the figures of the magnetic order that is given, and can change much with that order.", "The remaining notes are on the crystal's structure and ground state.", "r²SCAN puts the magnetic metals Cr, Fe and Co too low in energy beside many of their compounds, so one that has been made can seem unstable, most of all where that element is among its competing phases.", "A non-collinear magnetic order, of which none was calculated, may be lower.", "r²SCAN can give a metal moments that are too large, or that the real one lacks, and can choose the wrong order."], "caution": "The crystal's structure or ground state is in some doubt; see the notes after the results.", "values": {"plasma_frequency_eV": 5.24, "rms_fermi_velocity_1e5_m_per_s": 5.03, "resistivity_times_mean_free_path_1e-16_ohm_m2": 10.1, "lowest_plasma_frequency_eV": 3.81, "highest_plasma_frequency_eV": 5.83, "resistivity_times_mean_free_path_along_best_axis_1e-16_ohm_m2": 8.28, "resistivity_times_mean_free_path_along_worst_axis_1e-16_ohm_m2": 18.2, "spin_polarisation_of_current_percent": -5}, "structure": {"cell": {"a": 3.203, "c": 15.828}, "sites": [["Ta", "1a", 0, 0, 0], ["Ta", "2g", 0, 0, 0.2044], ["Ta", "2g", 0, 0, 0.405], ["Mo", "2h", 0.5, 0.5, 0.1017], ["Mo", "2h", 0.5, 0.5, 0.3063], ["Co", "1d", 0.5, 0.5, 0.5]], "relaxed_in": "r²SCAN", "starting_structure": "a calculated one from the Alexandria database"}, "ground_state": {"method": "r²SCAN", "program": "dft", "energy_above_hull_meV_per_atom": 19, "magnetic_order": "ferromagnetic", "kind_of_order_is_decided_in_this_method": false}, "notes_on_the_results": {"notes": ["The plasma frequency is 5.83 eV in the ab plane and 3.81 along c, with a root mean square of 5.24.", "The resistivity times λ is 8.28 × 10⁻¹⁶ Ω m² in the ab plane and 18.2 along c, with a harmonic mean of 10.1.", "The mean plasma frequency is 3.61 eV for the majority spin and 3.80 eV for the minority spin, which add in squares. In these sums the two spins have 0.40 and 0.27 states per eV and atom, with root-mean-square velocities of 4.48 and 5.74 × 10⁵ m/s. With one relaxation time, the current's spin polarisation is 5%, in favour of the minority spin.", "The remaining notes are on the crystal's structure and ground state.", "The magnetic order is undecided, since the lowest states are too close to rank with confidence."]}, "run_times": {"this_property": ["r²SCAN single point with band energies, 5 runs (10 atoms, 512 k-points, spin-polarised): from 21 s (bands at 132 k-points) to 33 s (bands at 320 k-points) on 16 vCPUs (AMD EPYC), summing to 2.3 min.", "BoltzTraP2, band interpolation and Boltzmann transport, 3 runs (10 atoms, 26 bands): from 12 s (57 irreducible k-points) to 18 s (308 irreducible k-points) on 4 vCPUs (AMD EPYC), summing to 44 s.", "Together these used 40 vCPU-minutes."]}}